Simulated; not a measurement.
{"material": "amorphous GeO₂", "defect": "Co in place of Ge", "method": "These results are calculated by density functional theory, in the hybrid HSE06 unless a key names another functional. The film is modelled by 6 periodic cells, with no surface, which were chosen from 11 for a low energy and a wide gap. First the learned potential PET-MAD-S 1.6 quenched them from the melt at about 60 K/ps, with springs to keep hot anions from pairing. r²SCAN then aged each by keeping whichever of over 100 local disturbances lowered it, and r²SCAN+rVV10 relaxed it to zero stress. Plain r²SCAN then relaxed its atoms once more. Each site is a random Ge atom of a cell. The film only relaxes about the defect, and isn't melted or annealed with it, so an impurity that was there during growth may be bonded otherwise. Our plane-wave PAW DFT code relaxed each charge at fixed volume and spin, first in r²SCAN (500 eV) from distorted starts and from the neighbouring charges' structures, and then in HSE06 (450 eV) from the best of those, at the k-point (¼, ¼, ¼), with Γ too for the band edges. Spin–orbit coupling and zero-point motion are left out. Charged cells have Kumagai and Oba's correction, and vertical levels that of Gake et al., both in our own code, with the film's dielectric constants from perturbation theory in r²SCAN, at Γ in one to three of its cells.", "known_error": "In our tests, mostly on vacancies, H and main-group guests in oxides and nitrides, a site's thermodynamic level in HSE06 moved by 0.05 eV in VASP at the same structures (root mean square), by 0.2 in a cell four times as large, and by 0.2 with 60% more starts, which moved a mean of six sites by 0.1. Most hardly moved, and a few by 1 eV or more. Those starts moved HSE06's vertical levels by 0.4 eV, and formation energies in both HSE06 and r²SCAN by 0.2, apart from two sites in Si₃N₄. Where we compared them, HSE06's gaps of such cells lay from about 1.5 eV under measured ones (SiO₂ and AlN) to about 1 over (Nb₂O₅), so whether a level near an edge is in a real film's gap isn't settled.", "check_against_measurements": "In HSE06, eleven vertical levels in amorphous oxides were 0.9 eV from measured absorption, photoemission and detrapping energies (root mean square), which misses our bar of 0.6, though an absorption also has the attraction that these leave out. The error in a change was 1.2 eV, against 2.1 for predicting none. HSE06's thermodynamic levels in two silicate glasses failed against redox potentials in melts: under 80% of pairs were in order, and changes were worse than predicting none. A melt compensates each charge and these cells don't, and the errors follow the defect's charge, by about 1 eV for each unit.", "definitions": "A level is the Fermi level at which two relaxed charges are equal in energy, whatever barrier lies between them. A vertical level keeps the atoms of its first charge, and has no attraction between electron and hole. Each method's edges are its own highest filled and lowest empty levels of the same cell with nothing added. They can be tail states, and they and the film's own traps can lie on the miscoordinated atoms that a fast quench leaves. U is the level at which a charge gains an electron less that at which it loses one. It is given only at sites where every carrier is on or beside the defect, and the spin on the Co changes in both steps with no bond between anions made or broken, so its mean needn't be the difference of the mean levels. A carrier counts as spread if under about half of it lies in a sphere of 15 atoms' volume. So small a cell can't hold a shallow, hydrogen-like state. A state with no unpaired electron is spin-restricted. Each method has its own state of each charge, which is the lowest that it found, except that one with a spread carrier has to be 0.7 eV lower to count, and one with a carrier trapped elsewhere 0.5 eV. Charges that weren't tried can be lower, as the film itself can trap further carriers. A bond is any contact within 0.45 Å of the covalent radii's sum that no third atom bridges at over 80°. Formation energies have the Fermi level at the method's own valence edge, and exchange atoms with fcc Co and Ge. They leave out what the glass itself gained, where undoing the defect shows a gain. If the Co held all the change, its formal valence would be the charge plus 4.", "charges_tried": ["+1", "0", "−1", "−2"], "charges_left_out_as_too_large_for_the_cell": ["−3"], "sites": 6, "levels": [{"charges": "+1/0", "above_valence_edge_in_hse06_ev": {"mean": 0.7, "standard_deviation": 0.46, "sites": 6}, "below_conduction_edge_in_hse06_ev": {"mean": 4.53, "standard_deviation": 0.52, "sites": 6}, "above_valence_edge_by_site_in_hse06_ev": [0.58, 0.28, 0.92, 1.52, 0.44, 0.42], "above_valence_edge_in_r2scan_ev": {"mean": 0.2, "standard_deviation": 0.13, "sites": 6}, "notes_on_hse06": ["At 3 of the 6 sites the spin changes on the atoms beside the Co, and hardly on the Co itself."]}, {"charges": "0/−1", "above_valence_edge_in_hse06_ev": {"mean": 2.5, "standard_deviation": 0.15, "sites": 6}, "below_conduction_edge_in_hse06_ev": {"mean": 2.72, "standard_deviation": 0.11, "sites": 6}, "above_valence_edge_by_site_in_hse06_ev": [2.74, 2.47, 2.5, 2.28, 2.43, 2.6], "above_valence_edge_in_r2scan_ev": {"mean": 2.23, "standard_deviation": 0.17, "sites": 6}}, {"charges": "−1/−2", "above_valence_edge_in_hse06_ev": {"mean": 4.66, "standard_deviation": 0.41, "sites": 6}, "below_conduction_edge_in_hse06_ev": {"mean": 0.56, "standard_deviation": 0.39, "sites": 6}, "above_valence_edge_by_site_in_hse06_ev": [4.85, 4.89, 4.5, 4.63, 3.97, 5.14], "above_valence_edge_in_r2scan_ev": {"mean": 4.04, "standard_deviation": 0.4, "sites": 6}}], "vertical_levels": [{"from_charge": "+1", "to_charge": "0", "above_valence_edge_in_hse06_ev": {"mean": 2.1, "standard_deviation": 0.66, "sites": 6}, "below_conduction_edge_in_hse06_ev": {"mean": 3.12, "standard_deviation": 0.72, "sites": 6}, "above_valence_edge_by_site_in_hse06_ev": [1.76, 1.76, 2.59, 3.23, 1.7, 1.57]}, {"from_charge": "0", "to_charge": "+1", "above_valence_edge_in_hse06_ev": {"mean": -0.21, "standard_deviation": 0.06, "sites": 4}, "below_conduction_edge_in_hse06_ev": {"mean": 5.43, "standard_deviation": 0.11, "sites": 4}, "above_valence_edge_by_site_in_hse06_ev": [-0.15, null, -0.21, -0.2, -0.29, null], "notes_on_hse06": ["At 4 of the 6 sites it lies within the valence band.", "At 2 of the 6 sites there is no value, as a carrier lay away from the defect, the orbital nearest the gap wasn't the defect's, the changed state wasn't found on it, or a calculation failed. The mean leaves such sites out."]}, {"from_charge": "0", "to_charge": "−1", "above_valence_edge_in_hse06_ev": {"mean": 3.51, "standard_deviation": 0.11, "sites": 6}, "below_conduction_edge_in_hse06_ev": {"mean": 1.71, "standard_deviation": 0.09, "sites": 6}, "above_valence_edge_by_site_in_hse06_ev": [3.7, 3.45, 3.42, 3.49, 3.44, 3.58]}, {"from_charge": "−1", "to_charge": "0", "above_valence_edge_in_hse06_ev": {"mean": 1.45, "standard_deviation": 0.3, "sites": 6}, "below_conduction_edge_in_hse06_ev": {"mean": 3.78, "standard_deviation": 0.24, "sites": 6}, "above_valence_edge_by_site_in_hse06_ev": [1.81, 1.54, 1.32, 0.93, 1.45, 1.63]}, {"from_charge": "−1", "to_charge": "−2", "above_valence_edge_in_hse06_ev": {"mean": 5.97, "standard_deviation": 0.19, "sites": 6}, "below_conduction_edge_in_hse06_ev": {"mean": -0.74, "standard_deviation": 0.19, "sites": 6}, "above_valence_edge_by_site_in_hse06_ev": [6.13, 5.93, 5.97, 5.73, 5.81, 6.24], "notes_on_hse06": ["At all 6 sites it lies within the conduction band."]}, {"from_charge": "−2", "to_charge": "−1", "above_valence_edge_in_hse06_ev": {"mean": 3.48, "standard_deviation": 0.46, "sites": 6}, "below_conduction_edge_in_hse06_ev": {"mean": 1.75, "standard_deviation": 0.46, "sites": 6}, "above_valence_edge_by_site_in_hse06_ev": [3.53, 3.81, 3.33, 3.53, 2.67, 4.01]}], "u_by_charge_in_hse06_ev": {"0": {"mean": 2.08, "standard_deviation": 0.13, "sites": 2}, "−1": {"mean": 2.16, "standard_deviation": 0.36, "sites": 6}}, "states_in_hse06": [{"charge": "+1", "sites_by_where_its_carriers_lie": {"on or beside the defect": 6}, "sites_where_it_is_the_lowest_of_the_charges_tried_somewhere_in_the_gap": 6, "sites_by_unpaired_electrons": {"4": 6}, "sites_by_element_with_most_spin": {"Co": 6}, "sites_with_a_new_bond_between_anions": {"O–O": 1}, "spin_on_the_added_Co_where_the_state_has_unpaired_electrons": {"mean": 3.03, "standard_deviation": 0.33, "sites": 6}, "bonds_of_the_added_Co": {"O": {"mean_number": 4.2, "mean_length_angstrom": 1.8}}, "formation_energy_in_r2scan_ev": {"mean": 3.06, "standard_deviation": 0.11, "sites": 6}}, {"charge": "0", "sites_by_where_its_carriers_lie": {"on or beside the defect": 6}, "sites_where_it_is_the_lowest_of_the_charges_tried_somewhere_in_the_gap": 6, "sites_by_unpaired_electrons": {"5": 6}, "sites_by_element_with_most_spin": {"Co": 6}, "spin_on_the_added_Co_where_the_state_has_unpaired_electrons": {"mean": 3.35, "standard_deviation": 0.0, "sites": 6}, "bonds_of_the_added_Co": {"O": {"mean_number": 4.0, "mean_length_angstrom": 1.77}}, "formation_energy_in_r2scan_ev": {"mean": 3.25, "standard_deviation": 0.07, "sites": 6}}, {"charge": "−1", "sites_by_where_its_carriers_lie": {"on or beside the defect": 6}, "sites_where_it_is_the_lowest_of_the_charges_tried_somewhere_in_the_gap": 6, "sites_by_unpaired_electrons": {"4": 6}, "sites_by_element_with_most_spin": {"Co": 6}, "spin_on_the_added_Co_where_the_state_has_unpaired_electrons": {"mean": 3.18, "standard_deviation": 0.02, "sites": 6}, "bonds_of_the_added_Co": {"O": {"mean_number": 4.0, "mean_length_angstrom": 1.84}}, "formation_energy_in_r2scan_ev": {"mean": 5.48, "standard_deviation": 0.15, "sites": 6}}, {"charge": "−2", "sites_by_where_its_carriers_lie": {"on or beside the defect": 6}, "sites_where_it_is_the_lowest_of_the_charges_tried_somewhere_in_the_gap": 6, "sites_by_unpaired_electrons": {"3": 6}, "sites_by_element_with_most_spin": {"Co": 6}, "spin_on_the_added_Co_where_the_state_has_unpaired_electrons": {"mean": 2.72, "standard_deviation": 0.02, "sites": 6}, "bonds_of_the_added_Co": {"O": {"mean_number": 4.0, "mean_length_angstrom": 1.96}}, "formation_energy_in_r2scan_ev": {"mean": 9.52, "standard_deviation": 0.5, "sites": 6}}], "film": {"cells": 6, "atoms_in_a_cell": {"Ge": 36, "O": 72}, "atoms_of_all_its_cells_by_number_of_bonds_in_r2scan": {"Ge": {"4": 215, "5": 1}, "O": {"2": 431, "3": 1}}, "density_in_r2scan_rvv10_g_per_cm3": 3.62, "static_dielectric_constant_in_r2scan": 5.36, "electronic_dielectric_constant_in_r2scan": 2.6, "gap_in_hse06_ev": 5.22, "gap_in_r2scan_ev": 3.94, "cells_found_to_trap_one_hole_stably_with_nothing_added_in_hse06": "6 of 6", "level_of_that_hole_above_valence_edge_in_hse06_ev": {"mean": 0.5, "standard_deviation": 0.11, "sites": 6}, "cells_found_to_trap_one_electron_stably_with_nothing_added_in_hse06": "1 of 6"}, "run_times": ["a batch of r²SCAN relaxations in our DFT code, 104 runs (108 atoms): 17 to 1,717 s each on 16 vCPUs (AMD EPYC).", "a batch of r²SCAN single points in our DFT code, 6 runs (108 atoms): 11 to 20 s each on 16 vCPUs (AMD EPYC).", "a batch of HSE06 relaxations in our DFT code, 43 runs (108 atoms): 79 to 10,416 s each on 16 vCPUs (AMD EPYC, Intel Xeon).", "a batch of HSE06 single points in our DFT code, 12 runs (108 atoms): 38 to 9,400 s each on 16 vCPUs (AMD EPYC)."]}